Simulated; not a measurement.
{"formula": "Ca3GeO", "space_group": "Pnma", "property": "band gap", "method": {"name": "HSE06, without phonons or spin–orbit coupling, but for the values that name the coupling", "program": "dft"}, "notes": ["In our tests on 16 gaps under 4 eV, HSE06 with the coupling was 0.2 eV narrower than measured on average, and it can be 1 eV narrower in an ionic crystal."], "values": {"band_gap_eV": 0.68, "gap_type": "direct", "valence_top_at": "Γ", "conduction_bottom_at": "Γ", "least_direct_gap_eV": 0.68, "band_gap_with_spin_orbit_eV": 0.63}, "structure": {"cell": {"a": 6.649, "b": 9.413, "c": 6.669}, "sites": [["Ca", "4c", 0.002, 0.25, 0.0383], ["Ca", "8d", 0.2351, 0.0195, 0.7351], ["Ge", "4c", 0.4933, 0.25, 0.9989], ["O", "4a", 0, 0, 0]], "relaxed_in": "r²SCAN", "starting_structure": "a calculated one from the Alexandria database"}, "measured": ["The measured optical gap is 0.8 eV, from a Tauc plot for a direct gap, at room temperature, by diffuse reflectance, on a pressed powder, for the crystal whose published structure has space group Imma (Ohashi et al., 2020).", "A measured optical gap includes the effect of vibrations, which usually narrow it, by as much as 1 eV in the widest gaps. The exciton's binding lowers it too, and only some calculations include that. It can lie above a calculated one where the gap is indirect or forbidden, or where it is read from a Tauc plot, which depends on the kind of transition that is assumed."], "ground_state": {"method": "r²SCAN", "program": "dft", "energy_above_hull_meV_per_atom": 0, "band_gap_eV": 0.43, "magnetic_order": "none"}, "notes_on_the_results": {"notes": ["The gap with spin–orbit coupling is HSE06's, less the 0.05 eV that the coupling takes from the gap in r²SCAN on this structure."], "on_the_method": {"known_error": "In our tests on 27 semiconductors to which it gave under 1 eV, HSE06 missed the measured gap by 0.2 eV on average."}}, "run_times": {"this_property": ["HSE06 single point (20 atoms, 32 k-points): 24 s on 16 vCPUs (AMD EPYC).", "r²SCAN+SOC single point with band energies (20 atoms, 36 k-points, with a search for the band edges over many further k-points): 20 s on 16 vCPUs (AMD EPYC).", "Together these used 12 vCPU-minutes.", "Of these, the runs added for a study of the band edges with spin–orbit coupling (methods run: r²SCAN+SOC) used 5.3 vCPU-minutes.", "A calculation may also rest on runs that weren't added for it."]}}